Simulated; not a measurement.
{"formula": "Ba3(BO3)As", "space_group": "P6_3/mmc", "property": "point defect", "of": {"defect": "N on O's site"}, "method": {"name": "HSE06 supercell at one k-point, with the atoms held where r²SCAN left them after a search in PBEsol, and corrected for its size", "program": "VASP 6.6.1, with our DFT code for the band gap and the permittivities, and pydefect 0.10.1 for the correction", "known_error": "Only two deep acceptors' levels were checked, which were 0.06 and 0.13 eV deeper than measured; it binds localised holes less deeply than our study in r²SCAN, by up to 2 eV in the widest gaps."}, "notes": ["Charges from +1 to −1 were calculated, in a supercell of 48 atoms whose images lie 9.6 Å apart. There, at one mean-value k-point, away from Γ, VASP relaxed six defect structures with PBEsol, and then, with r²SCAN, the best at each charge that the defect held. A relaxation stops, often at its first step in the second functional, once it is predicted to gain under 4 meV more in the first or 8 meV in the second, and that gain is counted. One that runs out of steps may have up to 50 meV left. The size correction (after Kumagai and Oba) uses a static permittivity of 13.6 to 15.2 by axis.", "Only the nearest neighbours are listed, so longer bonds may be left out.", "The remaining notes are on the crystal's structure and ground state.", "The gap in r²SCAN is typically 20 to 30% too narrow, by our tests."], "caution": "Some of these results are doubtful; see the notes after them.", "structure": {"cell": {"a": 5.534, "c": 13.914}, "sites": [["Ba", "2b", 0, 0, 0.25], ["Ba", "4f", "1/3", "2/3", 0.6021], ["B", "2c", "1/3", "2/3", 0.25], ["As", "2a", 0, 0, 0], ["O", "6h", 0.4782, 0.9564, 0.25]], "relaxed_in": "r²SCAN", "starting_structure": "a measured one from the Crystallography Open Database"}, "values": {"host_band_gap_eV": 2.29, "stable_charges": [0, -1], "further_charges_may_be_stable": true, "transition_levels": [{"charges": "0/-1", "above_valence_band_eV": null, "below_conduction_band_eV": null}]}, "ground_state": {"method": "r²SCAN", "program": "our DFT code", "energy_above_hull_meV_per_atom": 0, "magnetic_order": "none"}, "notes_on_the_results": {"notes": ["VASP then ran HSE06 on three of the defect's structures and on the perfect cell, with the atoms held. Those are the states that were stable in r²SCAN or might become so, and the hybrid hasn't tested any other charge. The valence-band top is the perfect cell's highest level, moved by r²SCAN's step from its k-point to the true top, and the gap of 2.3 eV is HSE06's by our DFT code.", "As the Fermi level rises through the gap, the defect's charge goes from 0 to −1. (0/−1) isn't settled: at a charge of 0, the study in r²SCAN, with self-interaction taken out, traps its hole, and the hybrid binds it less than that study does, and by under 0.6 eV if at all, on a structure from that study. It isn't known whether the defect can turn positive.", "Counting from the valence-band top, the study from r²SCAN's energies, in the same gap, has (0/−1) at 0.64 eV. That study's energy at a charge of 0 isn't plain r²SCAN's, whose self-interaction tends to spread a carrier. The trapped hole's energy is taken from its orbital, as calculated in the same structure without that carrier.", "At a charge of −1, it has 1 B at 1.42 Å, where O had 1 B at 1.39 Å.", "With self-interaction taken out, the study in r²SCAN traps a hole 0.64 eV from the valence-band top, at a charge of 0. Methods can differ by half an eV or more on such a carrier, even on one structure.", "These further numbers aren't settled. A state at a charge of 0 isn't counted, since a carrier is bound less than in r²SCAN with its self-interaction taken out. If it is counted, then by HSE06's own states, at 0 and −1, (0/−1) lies 0.25 eV above the valence-band top.", "No starting structure put a second hole into the first one's distortion, so a state with two may lie lower than any here, which would deepen its level or add one."]}, "run_times": {"this_property": ["Our DFT code, r²SCAN single point (16 atoms, 32 k-points): 8 s on 4 vCPUs (AMD EPYC).", "Our DFT code, HSE06 single point with band energies (16 atoms, 32 k-points, bands at 1 k-point): 52 s on 16 vCPUs (AMD EPYC).", "Our DFT code, r²SCAN single point with band energies (16 atoms, 81 k-points, bands at 4 k-points): 14 s on 4 vCPUs (AMD EPYC).", "Our DFT code, r²SCAN DFPT Γ-point phonons, permittivity and Born charges with their ground state (16 atoms, 50 k-points, further k-points of its own for the field's response): 59 s on 16 vCPUs (AMD EPYC).", "pydefect, finite-size charge corrections, 17 runs: 2 to 4 s each on 4 vCPUs, summing to 47 s.", "Its runs, timed or not, include those on the perfect crystal, and the semilocal search for the defect's structures."]}}